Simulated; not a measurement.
{"fragment": "MoI2", "formula": "MoI2", "face": "Mo₃Si(110)", "about": "Part of a network of reactions for the thermal atomic layer deposition of Mo3Si on itself. The slab was cut from the crystal at rev-vdW-DF2's lattice (a = 4.891 Å), and is 6.7 Å thick, with its lowest 44% of atoms held and Si outermost. In rev-vdW-DF2 it had the lowest surface energy of 15 endings of 5 low-index faces that aren't polar, each in its smallest cell, at chemical potentials midway between those of the film's equilibria with its two neighbouring solids. In rev-vdW-DF2's tests of this slab with Cl, CO and an adatom, a finer k-mesh than the energies' moved an energy of adsorption by up to 0.008 eV (0.5%), a wider cell (where the site was the same) by 0.005 eV (0.3%), and more held layers by 0.05 eV (3.1%), where the percentages are of those energies' mean size.", "method": "Plane-wave PAW DFT. rev-vdW-DF2 made the structures and vibrations, from starts that learned potentials proposed, and r²SCAN+rVV10, optB88-vdW and RPBE are single points on those structures. optB88-vdW is close kin to rev-vdW-DF2, so their agreement shows little, and RPBE has no dispersion, so it binds large fragments too weakly. A star marks what is adsorbed. Each fragment is alone in its cell on a clean face, where a film that grows is crowded and rough. Energies are electronic, with no zero-point energy unless they say so. The slab is Mo48Si24, with its lowest 32 atoms held, in a cell of 1.35 nm² by 22.5 Å, with a dipole correction. Its k-mesh is 2×2 shifted for structures and 3×3 shifted for energies, which are extrapolated from a Gaussian smearing of 0.2 eV. Each energy had a search for lower electronic states. rev-vdW-DF2's also tested for a magnet, and the other methods have spin only where it found one. Free molecules and solids were relaxed in rev-vdW-DF2 too, in cells and meshes of their own, and each method has one cutoff for them and the slab. Atoms count as bonded within 1.22 times the sum of their covalent radii plus 0.1 Å, and hollows of different stacking aren't told apart. Wavenumbers are with the slab held still, so by the reduced mass the stretch of a bond to one of its atoms is too low, by up to about half where that atom is much the lighter.", "search": "The learned potential PET-MAD relaxed 112 starts, which were made by docking it at random sites. It then tried 64 changes to the lowest. Another learned potential relaxed 144 more starts. DFT relaxed 4 of the proposed structures.", "known_errors": ["Against 9 binding energies of H, O and small molecules on Ru, Rh and Ir, derived from measurements, the mean absolute error was 0.33 eV (29% of the mean size) in rev-vdW-DF2, 0.49 (43%) in r²SCAN+rVV10, 0.33 (29%) in optB88-vdW and 0.29 (25%) in RPBE. In rev-vdW-DF2, all of them were too strong. RPBE's error is mostly that of NH₃ and two alkanes, which it binds too weakly or not at all. In rev-vdW-DF2, 7 differences between them of over 0.2 eV (0.61 on average) were 25% off, and 100% had the right sign. So rev-vdW-DF2 missed our pass mark (0.2 eV and 25%, with differences under 50% off and 85% right in sign). Trends between faces are barely tested. No measured case had a halogen, a precursor or a large ligand, or was on Mo or a compound.", "In all 26 whole reactions that were checked against tabulated enthalpies (of metal halides, carbonyls and RuO₄), all four methods put the way from the gaseous precursor to the film too far uphill, by a mean 1.6 to 1.9 eV a molecule (47% to 57% of the mean size). Their spread doesn't show this error, and how it's shared among the steps is unknown.", "A random 75 early fragments were searched again, about three times as hard and from another seed. In rev-vdW-DF2 that found a state over 0.1 eV lower (3% of a mean formation energy) in 6 of them, by at most 0.8 eV. The larger ones among them had had about 50 to 65 starts on PET-MAD, where later ones have 112."], "first_starts_that_became_something_else_on_PET-MAD": {"MoI* + I*": 3}, "formation_energy_eV": {"reaction": "Mo(solid) + 2 HI(g) → MoI2* + H2(g)", "rev-vdW-DF2": -2.88, "r²SCAN+rVV10": -2.98, "optB88-vdW": -2.96, "RPBE": -1.99, "range": "0.99 eV, 37% of their mean size (0.10 eV without RPBE)", "signs": "agree"}, "in_rev-vdW-DF2": {"bonded": "Mo to 5 Mo and 2 Si; I to 1 Mo (×2)", "bonds_to_the_slab_Å": {"Mo1–Si(s)": [2.45, 2.45], "Mo1–Mo(s)": [2.51, 2.99, 3.0, 3.39, 3.39], "I2–Mo(s)": [2.92], "I3–Mo(s)": [2.92]}, "own_bonds_Å": {"Mo1–I2": 2.74, "Mo1–I3": 2.74}, "bader_charge_e": -0.33, "bader_charges_e": {"Mo1": 0.39, "I2": -0.36, "I3": -0.36}, "work_function_eV": {"clean": 4.7, "with_it": 4.83}, "d_band_centre_of_the_bonded_atoms_when_clean_eV": -0.35, "largest_move_of_a_slab_atom_Å": 0.2, "wavenumbers_cm-1": "37 40 45 78 92 116 166 203 211", "poses_and_their_eV_above_it_on_the_structures_mesh": [["Mo to 5 Mo and 2 Si; I to 1 Mo (×2)", 0.0], ["Mo to 3 Mo and 3 Si; I to 1 Si; I to 1 Mo", 0.29], ["Mo to 3 Mo and 3 Si; I to 1 Mo and 1 Si (×2)", 0.33], ["Mo to 3 Mo and 3 Si; I to 1 Si (×2)", 0.42]], "structure_Å": "Mo1 0.00 0.00 0.88; I2 0.03 -2.25 2.44; I3 -0.03 2.25 2.44; Mo(s) 0.00 0.00 -1.63; Mo(s) 1.98 -1.42 -1.48; Mo(s) -1.98 1.43 -1.48; Mo(s) 0.37 2.67 -0.42; Mo(s) -0.37 -2.67 -0.42; Si(s) 2.17 0.79 0.05; Si(s) -2.17 -0.78 0.05"}, "run_times": ["a search for a fragment's poses with the learned potential PET-MAD (75 atoms): 362 s on 16 vCPUs (AMD EPYC).", "relaxations with a learned potential, and not DFT (75 atoms): 18 s on one shared H100.", "rev-vdW-DF2 relaxation of a slab, 5 runs (72 to 75 atoms): 31 to 180 s each on 16 vCPUs (AMD EPYC).", "rev-vdW-DF2 single point on a slab, with a search for lower electronic states, 3 runs (72 to 75 atoms): 19 to 331 s each on 16 vCPUs (AMD EPYC).", "r²SCAN+rVV10 single point on a slab, with a search for lower electronic states, 2 runs (72 to 75 atoms): 95 to 236 s each on 16 vCPUs (AMD EPYC).", "optB88-vdW single point on a slab, with a search for lower electronic states, 2 runs (72 to 75 atoms): 30 to 97 s each on 16 vCPUs (AMD EPYC).", "RPBE single point on a slab, with a search for lower electronic states, 2 runs (72 to 75 atoms): 39 to 56 s each on 16 vCPUs (AMD EPYC).", "rev-vdW-DF2 force constants of an adsorbate by finite differences in the DFT code (75 atoms): 320 s on 16 vCPUs (AMD EPYC)."]}